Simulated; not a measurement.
{"formula": "BaAu2SiS4", "space_group": "I222", "property": "electronic permittivity and Born charges", "method": {"name": "HSE06 perturbation theory, with the ions held, on the structure from r²SCAN+rVV10", "program": "dft", "known_error": "In our tests of HSE06 on 19 crystals without moments, the electronic permittivity was typically 2% from the measured one, and at worst 35% too low."}, "notes": ["The indices and the reflectance, at normal incidence, hold well below the gap and above the vibrations, and the polarisability is by Clausius and Mossotti's relation. A single permittivity is a mean over directions, and the single index and the reflectance follow from the mean electronic permittivity. The principal indices are listed lowest first, and the birefringence is their spread.", "Tensors have x along a and y in the plane of a and b, and a Born tensor is that of the atom at its site's listed position, with a row for each direction of the field.", "The structure's stability wasn't tested in HSE06.", "The values leave out spin–orbit coupling.", "The remaining notes are on the crystal's structure and ground state.", "The gap in r²SCAN+rVV10 is typically 20 to 30% too narrow, by our tests."], "caution": "Some of these results are doubtful; see the notes after them.", "values": {"electronic_permittivity": 5.61, "refractive_index": 2.37, "principal_refractive_indices": [2.296, 2.33, 2.474], "birefringence": 0.178, "reflectance_below_the_gap": 0.165, "electronic_polarisability_Å3_per_formula_unit": 27.7, "electronic_permittivity_tensor": [[6.12, 0, 0], [0, 5.43, 0], [0, 0, 5.27]], "born_charges_e": [{"site": "Ba", "mean": 2.93, "tensor": [[2.29, 0, 0], [0, 3.03, 0], [0, 0, 3.46]]}, {"site": "Au", "mean": 0.49, "tensor": [[0.72, -0.05, 0], [-0.1, 0.65, 0], [0, 0, 0.1]]}, {"site": "Si", "mean": 2.73, "tensor": [[3.45, 0, 0], [0, 1.82, 0], [0, 0, 2.92]]}, {"site": "S", "mean": -1.66, "tensor": [[-1.79, -0.51, -0.3], [-0.29, -1.54, -0.3], [0, -0.28, -1.64]]}]}, "structure": {"cell": {"a": 6.27, "b": 7.654, "c": 7.998}, "sites": [["Ba", "2a", 0, 0, 0], ["Au", "4j", 0, 0.5, 0.1807], ["Si", "2c", 0, 0, 0.5], ["S", "8k", 0.1894, 0.1667, 0.6567]], "relaxed_in": "r²SCAN+rVV10", "starting_structure": "a calculated one, made by putting other elements into a structure from the Materials Project or the Crystallography Open Database and relaxing it with the learned potential PET-OMat"}, "ground_state": {"method": "r²SCAN+rVV10", "program": "dft", "energy_above_hull_meV_per_atom": 29, "magnetic_order": "none"}, "notes_on_the_results": {"notes": ["Where the gap without exact exchange is narrow or closed, as it is here, HSE06's electronic permittivity can be far off."]}, "run_times": {"this_property": ["HSE06 single point (8 atoms, 3×3×3 k-mesh): 15 s on 16 vCPUs (Intel Xeon).", "HSE06 DFPT permittivity and Born charges with their ground state (8 atoms, 3×3×3 k-mesh, further k-points of its own for the field's response): 83 s on 16 vCPUs (Intel Xeon).", "Together these used 26 vCPU-minutes."]}}